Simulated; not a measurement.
{"formula": "InSnMoO6", "space_group": "P4_2nm", "property": "magnetic ground state among collinear orders", "method": {"name": "r²SCAN+U (U = 2.7 eV on Mo)", "program": "dft", "known_error": "On oxides and halides with a U in our tests, it told rightly whether a magnet has a net moment or is an antiferromagnet in 158 of 184, missed measured ordered moments by 0.3 μB on average, and gave an order to 10 of 11 that really have none. Its competing phases and elements may have used one too. Put on one zero, their energies agreed within 0.13 meV per atom in nine of ten, but about one magnetic run in fifty ended in another state."}, "notes": ["The moments are spins alone, and a site's is that within a sphere whose radius is about 0.4 of its atom's shortest bond. That holds only a third to three quarters of a 4d or 5d ion's spin.", "The values with spin–orbit coupling rest on a further run, with no atom moved and the spins started along c. All the others leave it out.", "The gap in r²SCAN+U may be too narrow, but a U on Mo or W can also open a gap in a crystal that is really a metal.", "A U can give moments to a compound with one d electron that really has none, as it does the metal SrVO₃, and VO₂, whose ions really pair."], "caution": "Some of these results are doubtful; see the notes after them.", "structure": {"cell": {"a": 4.729, "c": 9.691}, "sites": [["In", "2a", 0, 0, 0], ["Sn", "2a", 0, 0, 0.3337], ["Mo", "2a", 0, 0, 0.666], ["O", "4c", 0.1852, 0.1852, 0.5061], ["O", "4c", 0.1961, 0.1961, 0.8237], ["O", "4c", 0.2116, 0.2116, 0.1742]], "relaxed_in": "r²SCAN+U (U = 2.7 eV on Mo)", "starting_structure": "a calculated one from the Alexandria database"}, "values": {"magnetic_order": "antiferromagnetic", "kind_of_order_is_decided_in_this_method": true, "net_moment_μB_per_formula_unit": 0.0, "site_moments_μB": {"Mo": [0.56, -0.56]}, "with_spin_orbit": {"sizes_of_spin_moments_μB": {"Mo": 0.56}}, "without_it_on_the_same_k_points": {"sizes_of_spin_moments_μB": {"Mo": 0.56}}, "list_of_orders": [{"order": "the ground state's order (spins opposed in none of the Mo–Mo pairs at 4.73 Å and all at 5.89 Å)", "energy_meV_per_magnetic_atom": -9.7}, {"order": "spins opposed in half of the Mo–Mo pairs at 4.73 Å and half at 5.89 Å", "energy_meV_per_magnetic_atom": -5.1}, {"order": "spins opposed in none of the Mo–Mo pairs at 4.73 Å and half at 5.89 Å", "energy_meV_per_magnetic_atom": -5.0}, {"order": "spins opposed in all of the Mo–Mo pairs at 4.73 Å and half at 5.89 Å", "energy_meV_per_magnetic_atom": -5.0}, {"order": "parallel spins", "energy_meV_per_magnetic_atom": 0}]}, "ground_state": {"method": "r²SCAN+U", "program": "dft", "energy_above_hull_meV_per_atom": 18}, "notes_on_the_results": {"notes": ["By their coarse meshes of k-points, the list's energies can be several meV off.", "Spins are parallel out to 4.73 Å, and opposed in all of the Mo–Mo pairs at 5.89 Å and in none at 6.69 Å. The spins form alternating (001) layers, 4.8 Å apart.", "This is the lowest state found from eight collinear starts. The list's distances and energies, per Mo, are from rougher runs with fewer k-points, on the structure relaxed from parallel spins. With the full k-points, and relaxed only where that promised a gain, this state lies 9.7 meV per Mo below parallel spins. Relaxing this order promised next to no gain, so its structure is the one to which the parallel start relaxed. The list leaves out the state without moments, which lies at +737.", "The electrons with a U may settle in several states, and this is the lowest that a search found in this cell."]}}